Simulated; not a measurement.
{"formula": "H2SO4", "space_group": "C2/c", "property": "band gap under pressure", "method": {"name": "r²SCAN+rVV10, from cells of slightly less and more volume with the shape and atoms relaxed, at 0 K", "program": "dft", "known_error": "In our tests of r²SCAN on nine mostly stiff crystals without moments, the gap's dE/d ln V was on average 1.0 eV from the measured one and its dE/dP 7 meV per GPa, though a soft crystal's error per GPa can be many times that."}, "notes": ["Its molecules, chains or layers are only weakly bound to one another, so the modulus, and any slope per GPa, is rough.", "The remaining notes are on the crystal's structure and ground state.", "In a crystal of molecules, the gap in r²SCAN+rVV10 was typically 35 to 45% narrower than by G₀W₀ in our tests."], "values": {"gap_slope_with_pressure_meV_per_GPa": 107, "gap_slope_with_log_volume_eV": -1.83, "least_direct_gap_slope_with_log_volume_eV": -2.97, "hydrostatic_bulk_modulus_GPa": 17.1}, "structure": {"cell": {"a": 8.151, "b": 4.539, "c": 8.456, "beta": 111.91}, "sites": [["H", "8f", 0.1262, 0.1499, 0.132], ["S", "4e", 0, 0.4355, 0.25], ["O", "8f", 0.0049, 0.2284, 0.1066], ["O", "8f", 0.1611, 0.401, 0.8209]], "relaxed_in": "r²SCAN+rVV10", "starting_structure": "a measured one from the Crystallography Open Database"}, "ground_state": {"method": "r²SCAN+rVV10", "program": "dft", "energy_above_hull_meV_per_atom": 0, "band_gap_eV": 7.03, "magnetic_order": "none"}, "notes_on_the_results": {"notes": ["With 2% less and more volume (steps of 0.02 in ln V), and the shape and atoms relaxed, the pressure changes by +0.37 and −0.31 GPa, which is a bulk modulus of 17.1 GPa. Each 1% of volume changes a by 0.09%, b by 0.47% and c by 0.31%, and the angles too.", "The r²SCAN+rVV10 gap changes by +38 meV when squeezed and by −35 meV when stretched, so dE/d ln V is −1.83 eV and dE/dP is 106.6 meV per GPa.", "The least direct gap changes by +61 meV when squeezed and by −58 meV when stretched, so its dE/d ln V is −2.97 eV and its dE/dP is 173.3 meV per GPa.", "The remaining notes are on the crystal's structure and ground state.", "Its volume ends 5% smaller than in the measured structure from which it began. The calculation leaves out thermal and zero-point expansion."]}, "run_times": {"this_property": ["r²SCAN+rVV10 relaxation in a fixed cell, 9 runs (14 atoms, 256 k-points): from 5 s (1 step) to 14 s (7 steps) on 16 vCPUs (AMD EPYC), summing to 89 s.", "r²SCAN+rVV10 single point with band energies, 3 runs (14 atoms, 64 k-points): from 4 s (bands at 66 k-points) to 6 s (bands at 78 k-points) on 16 vCPUs (AMD EPYC), summing to 16 s.", "Together these used 28 vCPU-minutes."]}}